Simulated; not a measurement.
{"formula": "Ba2YTaO6", "space_group": "I4/m", "property": "point defect", "of": {"defect": "Tm on Y's site"}, "method": {"name": "r²SCAN supercell at one k-point, searched from several starting structures in PBEsol, corrected for its size, and set against HSE06's band edges, with the 4f electrons of Tm held in the core, as many as Tm³⁺ has", "program": "VASP 6.6.1, with our DFT code for the band edges and the permittivity, and pydefect 0.10.1 for the correction", "known_error": "This sort of defect wasn't checked systematically, but donors' levels deeper than 0.1 eV were 0.4 eV from measured ones on average, and anion vacancies' 0.6 eV; any level at which the 4f shell of Tm gains or loses an electron is missing, and so is any charge that needs one; formation energies were 0.5 eV off for Schottky and Frenkel pairs, nearly all in halides, and a like calculation of neutral oxygen vacancies was 0.8 eV off."}, "notes": ["Charges from +4 to −2 were calculated, in a supercell of 60 atoms whose images lie 10.3 Å apart. There, at one mean-value k-point, away from Γ, VASP relaxed 21 defect structures with PBEsol, and then, with r²SCAN, the best at each charge that the defect held. A relaxation stops, often at its first step in the second functional, once it is predicted to gain under 4 meV more in the first or 8 meV in the second, and that gain is counted. One that runs out of steps may have up to 50 meV left. The size correction (after Kumagai and Oba) uses a static permittivity of 34 to 36 by axis.", "The 4f electrons of Tm are held in the core, so any band edge, level or trapping that they would bring is left out.", "O₂ is taken as no richer than at 1000 K and 1 bar, and all else is at 0 K.", "An electron that might trap itself beside it wasn't sought. This Tm has no valence electron left to give once the defect's charge is 0, so at +2 the further holes are on the host's atoms. Only the nearest neighbours are listed, so longer bonds may be left out. In such a compound of Ta, HSE06's gap may be too wide as well as too narrow, and the levels' depths err with it. The edges' error also passes into the formation energies of charged states, and of those with a shallow or localised carrier.", "The remaining notes are on the crystal's structure and ground state.", "In a wide-gap oxide of Ti, V, Nb, Ta, Mo or W, the gap in r²SCAN is typically 0 to 15% below the measured edge of absorption, by our tests."], "caution": "Some of these results are doubtful; see the notes after them.", "structure": {"cell": {"a": 5.965, "c": 8.48}, "sites": [["Ba", "4d", 0, 0.5, 0.25], ["Y", "2a", 0, 0, 0], ["Ta", "2b", 0, 0, 0.5], ["O", "4e", 0, 0, 0.2645], ["O", "8h", 0.2394, 0.29, 0]], "relaxed_in": "r²SCAN", "starting_structure": "a calculated one from the Materials Project"}, "values": {"host_band_gap_eV": 5.06, "stable_charges": [0], "further_charges_may_be_stable": true, "transition_levels": [], "formation_energy_with_fermi_level_at_valence_band_top_eV": {"0": 0.1}, "formation_energy_with_fermi_level_in_mid_gap_eV": 0.1, "growth_for_these_energies": {"favours_the_defect": "most", "chemical_potentials_from_elements_at_0_K_eV": {"Tm": -9.37, "Y": -8.88}, "in_equilibrium_with": ["solid Ba₂TmTaO₆ (structure by analogy)"]}}, "ground_state": {"method": "r²SCAN", "program": "our DFT code", "energy_above_hull_meV_per_atom": 0, "magnetic_order": "none"}, "notes_on_the_results": {"notes": ["Aligned by the mean electrostatic potential, HSE06's valence-band top lies 0.73 eV below r²SCAN's, and its conduction-band bottom 0.28 eV above r²SCAN's, whose gap is 4.05 eV with the supercell's settings. These values leave out spin–orbit coupling, which narrows the ground state's gap by 0.07 eV. Unless it is said below, a deep level stays put while those edges move, so its depth changes by that edge's shift.", "At a charge of 0, it has 6 O at 2.22 Å, where Y had 6 O at 2.24 Å. At a charge of +2, it has 6 O at 2.09 to 2.27 Å, where Y had 6 O at 2.24 Å, and one O atom has moved 1.6 Å off its site, and two O have formed a bond of 1.51 Å. At a charge of +1 the defect has the localised hole. 61% of its orbital is on one O, with 18% on another O nearby. The first O's bond to Ta, of 2.00 Å, lengthens by 0.11 Å, its bond to Tm, of 2.21 Å, lengthens by 0.07 Å, and its 4 bonds to Ba, of 2.88 to 3.09 Å, change by between −0.05 and +0.14 Å. Farther out, two O at 2.83 Å move most, by 0.20 Å.", "The following capture's numbers are only for information, and aren't settled, since the energy of one of its two charges isn't. At a charge of +1 the defect can capture an electron from the conduction-band bottom, which frees 4.53 eV. The atoms then move, by 3.2 amu^½ Å in mass-weighted distance, and give 1.08 eV to phonons, so the emission peaks at 3.45 eV. Of that relaxation, 0.35 eV is the correction for the cell's size, mostly for the ions' polarisation beyond it. The motion and its forces are only those within the cell. By the forces that set off that motion, the phonons' mean energy is 47 meV, and so the Huang–Rhys factor is 23. That makes the band 0.53 eV wide at half its height in the cold, and 0.62 eV at 300 K. The two states' parabolas cross 2.8 eV up, which is the classical barrier to capture without light. Any error in HSE06's gap passes into these energies.", "A hole traps itself beside it by 0.53 eV, and in the perfect crystal by 0.49 eV, so the defect hardly binds it, and the energy and levels at a charge of +1 aren't counted. Whether a charge more positive than 0 is stable isn't known, since that turns on an energy that this method can't give.", "These numbers aren't settled, and are only for information. With the Fermi level at the valence-band top, the formation energy came out at −0.78 eV at a charge of +2 and −0.44 eV at +1. A localised carrier's energy is from an orbital of the distorted cell without it, and moves with its band edge from r²SCAN to HSE06. Counted from the valence-band top, the runs put the level (+2/+1) at 0.34 eV and the level (+1/0) at 0.53 eV."]}, "run_times": {"this_property": ["Our DFT code, HSE06 single point with band energies (10 atoms, 4×4×4 k-mesh, bands at 2 k-points): 33 s on 16 vCPUs (Intel Xeon).", "Our DFT code, r²SCAN single point with band energies (10 atoms, 5×5×5 k-mesh, bands at 4 k-points): 14 s on 4 vCPUs (Intel Xeon).", "Our DFT code, r²SCAN DFPT Γ-point phonons, permittivity and Born charges with their ground state (10 atoms, 4×4×4 k-mesh, further k-points of its own for the field's response): 20 s on 16 vCPUs (AMD EPYC).", "pydefect, finite-size charge corrections, 22 runs: 2 to 4 s each on 4 vCPUs (AMD EPYC), summing to 58 s.", "Its runs, timed or not, include those on the perfect crystal, and any on an element, but not those behind its hull of competing phases."]}}